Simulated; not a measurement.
{"formula": "CaMg2Al2N4", "space_group": "Cm", "property": "quasiparticle band gap", "method": {"name": "G₀W₀ from r²SCAN, without phonons or spin–orbit coupling", "program": "dft", "known_error": "In our tests on 44 semiconductors without heavy atoms, none an oxide, G₀W₀ from r²SCAN missed the measured band gap by 0.15 eV on average, and was more often too wide."}, "notes": ["Excitons absorb light below this gap: by some tens of meV in a covalent semiconductor, by up to several tenths of an eV in an oxide, and by 1 to 4 eV where molecular ions or separate groups, such as NO₂⁻ or VO₄³⁻, hold them.", "The DFT code gives the quasiparticle levels, and our own scripts extrapolate them in plane waves and k-points and interpolate them onto a denser mesh of k-points.", "Coordinates of k are in the reciprocal axes of the conventional cell."], "caution": "The crystal's structure or ground state is in some doubt; see the notes after the results.", "values": {"band_gap_eV": 3.93, "gap_type": "indirect", "valence_top_at": "near k = (0, 0.14, 0)", "conduction_bottom_at": "Γ", "least_direct_gap_eV": 4.03, "least_direct_gap_at": "Γ", "numerical_error_eV": 0.06, "quasiparticle_weight_at_valence_top": 0.77, "quasiparticle_weight_at_conduction_bottom": 0.82, "gap_between_the_same_states_in_r²SCAN_eV": 2.81, "gap_between_the_same_states_with_bare_exchange_eV": 10.1}, "structure": {"cell": {"a": 11.291, "b": 3.264, "c": 8.027, "beta": 133.36}, "sites": [["Ca", "2a", 0, 0, 0], ["Mg", "2a", 0.1978, 0, 0.8375], ["Mg", "2a", 0.6685, 0, 0.4817], ["Al", "2a", 0.412, 0, 0.6134], ["Al", "2a", 0.8458, 0, 0.2077], ["N", "2a", 0.2853, 0, 0.6865], ["N", "2a", 0.4304, 0, 0.1884], ["N", "2a", 0.6258, 0, 0.9077], ["N", "2a", 0.8577, 0, 0.4523]], "relaxed_in": "r²SCAN", "starting_structure": "a calculated one, made by putting other elements into a structure from the Materials Project or the Crystallography Open Database and relaxing it with the learned potential PET-OMat"}, "ground_state": {"method": "r²SCAN", "program": "dft", "energy_above_hull_meV_per_atom": 8, "band_gap_eV": 2.81, "magnetic_order": "none"}, "notes_on_the_results": {"notes": ["At their nearest, the two edges' k-points lie 0.27 Å⁻¹ apart.", "On 60 k-points, with the screening and the empty bands cut off at 100 eV, G₀W₀'s gap is an unconverged 3.62 eV. Extrapolating the mesh, from 24 and 60 points, changes that by 0.00 eV. Extrapolating the basis, by runs with harder PAW files and cutoffs of up to 260 eV on a coarser mesh, and by a remainder that is fitted to higher cutoffs in small cells, changes it by +0.31 eV. An edge lies between the mesh's points, where the correction is interpolated. The numerical error is about ±0.06 eV, mostly from the basis.", "The remaining notes are on the crystal's structure and ground state.", "The crystal lies 8 meV per atom above another structure of this formula, one from our own calculations in space group P4/m."]}, "run_times": {"this_property": ["G₀W₀@r²SCAN quasiparticle energies with their ground state, 6 runs (9 atoms): from 19 s (6 k-points, 272 bands, 100 eV screening cutoff) to 2.3 min (6 k-points, 1,060 bands, 260 eV screening cutoff) on 4 vCPUs (Intel Xeon), summing to 5.0 min.", "r²SCAN single point with band energies (9 atoms, 81 k-points, bands at 23 k-points): 13 s on 4 vCPUs (Intel Xeon).", "Together these used 21 vCPU-minutes."]}}